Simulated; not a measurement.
{"series": "Core levels after adsorption of AlHMe2 on hydroxylated amorphous oxides", "what_changes": "the oxide", "about": "These values are gathered from the members' own records, and the series may have further members that aren't given here. A pair of members is compared in the methods that have both. The methods disagree on it if two put it in opposite orders, each by more than any stated margin, and it's otherwise too close to tell if one is within that margin. Signs are counted likewise. A percentage is null where the mean size is within the margin. Agreement between methods doesn't show that they're right.", "quantities": [{"quantity": "Al 2p3/2 binding energy from the clean face's vacuum level, in eV", "methods_and_checks": ["Plane-wave PAW DFT in VASP 6.6.1, as the difference of total energies with and without a core hole, corrected on a surface for the hole's periodic images. Each functional takes the same structure, which r²SCAN+rVV10 in our DFT code relaxed, mostly from a learned potential's proposal. Each element's binding energies are tied to one measured line, so the functionals' agreement on their size shows little, and it's their changes between members that test them. The runs have a frozen core, and on our test molecules r²SCAN's 2p shifts of Al, Si, P and S were on average 6 to 7% larger than all-electron PySCF's, by up to 0.6 eV, and some metals' were off by as large a share or more. A small shift whose initial- and final-state parts nearly cancel can be off by a larger one. A member with unlike atoms of an element gives the sort that its note names. Unless the quantity names an element, that atom can be of another element from one member to the next, as the one that binds comes first. Outside metals each face has its own zero, its vacuum level, so a change of binding energy between faces includes that of their potentials, and spectra wouldn't show it as it stands. Members can differ in their site and coverage, and their own records have the known errors."], "members": [{"member": "amorphous Al₂O₃ with 7.2 OH per nm²", "note": "2p3/2 of Al in AlHMe2, bonded to H and 2 C, and to O of the surface; its sort is unchecked against measurements", "r²SCAN": 77.69, "HSE06": 77.62, "PBEsol": 77.57}, {"member": "amorphous SiO₂ with 4.1 OH per nm²", "note": "2p3/2 of Al in AlHMe2, bonded to H and 2 C, and to O of the surface; its sort is unchecked against measurements", "r²SCAN": 78.17, "HSE06": 78.12, "PBEsol": 78.09}, {"member": "amorphous HfO₂ with 6.7 OH per nm²", "note": "2p3/2 of Al in AlHMe2, bonded to H and 2 C, and to O of the surface; its sort is unchecked against measurements", "r²SCAN": 77.0, "HSE06": 76.97, "PBEsol": 76.92}], "agreement": {"margin": 0.1, "all methods": {"on_each_member's_sign": {"agree": 3, "disagree": 0}, "on_each_pair's_order": {"agree": 3, "disagree": 0}}, "HSE06 against r²SCAN": {"on_each_member's_sign": {"agree": 3, "disagree": 0}, "on_each_pair's_order": {"agree": 3, "disagree": 0}, "mean_difference": -0.05, "mean_absolute_difference_as_percent_of_the_mean_size": 0.1, "mean_absolute_difference_in_changes_between_members_as_percent_of_their_mean_size": 3.4}, "PBEsol against r²SCAN": {"on_each_member's_sign": {"agree": 3, "disagree": 0}, "on_each_pair's_order": {"agree": 3, "disagree": 0}, "mean_difference": -0.0933, "mean_absolute_difference_as_percent_of_the_mean_size": 0.1, "mean_absolute_difference_in_changes_between_members_as_percent_of_their_mean_size": 3.4}}}, {"quantity": "shift from free AlHMe2's Al bonded to H and 2 C, in eV", "methods_and_checks": ["Plane-wave PAW DFT in VASP 6.6.1, as the difference of total energies with and without a core hole, corrected on a surface for the hole's periodic images. Each functional takes the same structure, which r²SCAN+rVV10 in our DFT code relaxed, mostly from a learned potential's proposal. Each element's binding energies are tied to one measured line, so the functionals' agreement on their size shows little, and it's their changes between members that test them. The runs have a frozen core, and on our test molecules r²SCAN's 2p shifts of Al, Si, P and S were on average 6 to 7% larger than all-electron PySCF's, by up to 0.6 eV, and some metals' were off by as large a share or more. A small shift whose initial- and final-state parts nearly cancel can be off by a larger one. A member with unlike atoms of an element gives the sort that its note names. Unless the quantity names an element, that atom can be of another element from one member to the next, as the one that binds comes first. Outside metals each face has its own zero, its vacuum level, so a change of binding energy between faces includes that of their potentials, and spectra wouldn't show it as it stands. Members can differ in their site and coverage, and their own records have the known errors."], "members": [{"member": "amorphous Al₂O₃ with 7.2 OH per nm²", "note": "2p3/2 of Al in AlHMe2, bonded to H and 2 C, and to O of the surface; counted from free AlHMe2's Al bonded to H and 2 C; its sort is unchecked against measurements", "r²SCAN": -2.12, "HSE06": -2.13, "PBEsol": -2.21}, {"member": "amorphous SiO₂ with 4.1 OH per nm²", "note": "2p3/2 of Al in AlHMe2, bonded to H and 2 C, and to O of the surface; counted from free AlHMe2's Al bonded to H and 2 C; its sort is unchecked against measurements", "r²SCAN": -1.63, "HSE06": -1.64, "PBEsol": -1.69}, {"member": "amorphous HfO₂ with 6.7 OH per nm²", "note": "2p3/2 of Al in AlHMe2, bonded to H and 2 C, and to O of the surface; counted from free AlHMe2's Al bonded to H and 2 C; its sort is unchecked against measurements", "r²SCAN": -2.8, "HSE06": -2.79, "PBEsol": -2.85}], "agreement": {"margin": 0.1, "all methods": {"on_each_member's_sign": {"agree": 3, "disagree": 0}, "on_each_pair's_order": {"agree": 3, "disagree": 0}}, "HSE06 against r²SCAN": {"on_each_member's_sign": {"agree": 3, "disagree": 0}, "on_each_pair's_order": {"agree": 3, "disagree": 0}, "mean_difference": -0.00333, "mean_absolute_difference_as_percent_of_the_mean_size": 0.5, "mean_absolute_difference_in_changes_between_members_as_percent_of_their_mean_size": 1.7}, "PBEsol against r²SCAN": {"on_each_member's_sign": {"agree": 3, "disagree": 0}, "on_each_pair's_order": {"agree": 3, "disagree": 0}, "mean_difference": -0.0667, "mean_absolute_difference_as_percent_of_the_mean_size": 3.1, "mean_absolute_difference_in_changes_between_members_as_percent_of_their_mean_size": 3.4}}}, {"quantity": "C 1s binding energy from the clean face's vacuum level, in eV", "methods_and_checks": ["Plane-wave PAW DFT in VASP 6.6.1, as the difference of total energies with and without a core hole, corrected on a surface for the hole's periodic images. Each functional takes the same structure, which r²SCAN+rVV10 in our DFT code relaxed, mostly from a learned potential's proposal. Each element's binding energies are tied to one measured line, so the functionals' agreement on their size shows little, and it's their changes between members that test them. The runs have a frozen core, and on our test molecules r²SCAN's 2p shifts of Al, Si, P and S were on average 6 to 7% larger than all-electron PySCF's, by up to 0.6 eV, and some metals' were off by as large a share or more. A small shift whose initial- and final-state parts nearly cancel can be off by a larger one. A member with unlike atoms of an element gives the sort that its note names. Unless the quantity names an element, that atom can be of another element from one member to the next, as the one that binds comes first. Outside metals each face has its own zero, its vacuum level, so a change of binding energy between faces includes that of their potentials, and spectra wouldn't show it as it stands. Members can differ in their site and coverage, and their own records have the known errors."], "members": [{"member": "amorphous Al₂O₃ with 7.2 OH per nm²", "note": "1s of C in AlHMe2, bonded to 3 H and Al; its sort is unchecked against measurements", "r²SCAN": 288.22, "HSE06": 288.25, "PBEsol": 288.27}, {"member": "amorphous SiO₂ with 4.1 OH per nm²", "note": "1s of C in AlHMe2, bonded to 3 H and Al; its sort is unchecked against measurements", "r²SCAN": 288.35, "HSE06": 288.38, "PBEsol": 288.44}, {"member": "amorphous HfO₂ with 6.7 OH per nm²", "note": "1s of C in AlHMe2, bonded to 3 H and Al; its sort is unchecked against measurements", "r²SCAN": 287.71, "HSE06": 287.75, "PBEsol": 287.79}], "agreement": {"margin": 0.1, "all methods": {"on_each_member's_sign": {"agree": 3, "disagree": 0}, "on_each_pair's_order": {"agree": 3, "disagree": 0}}, "HSE06 against r²SCAN": {"on_each_member's_sign": {"agree": 3, "disagree": 0}, "on_each_pair's_order": {"agree": 3, "disagree": 0}, "mean_difference": 0.0333, "mean_absolute_difference_as_percent_of_the_mean_size": 0.0, "mean_absolute_difference_in_changes_between_members_as_percent_of_their_mean_size": 1.6}, "PBEsol against r²SCAN": {"on_each_member's_sign": {"agree": 3, "disagree": 0}, "on_each_pair's_order": {"agree": 3, "disagree": 0}, "mean_difference": 0.0733, "mean_absolute_difference_as_percent_of_the_mean_size": 0.0, "mean_absolute_difference_in_changes_between_members_as_percent_of_their_mean_size": 6.3}}}, {"quantity": "shift from free AlHMe2's C bonded to 3 H and Al, in eV", "methods_and_checks": ["Plane-wave PAW DFT in VASP 6.6.1, as the difference of total energies with and without a core hole, corrected on a surface for the hole's periodic images. Each functional takes the same structure, which r²SCAN+rVV10 in our DFT code relaxed, mostly from a learned potential's proposal. Each element's binding energies are tied to one measured line, so the functionals' agreement on their size shows little, and it's their changes between members that test them. The runs have a frozen core, and on our test molecules r²SCAN's 2p shifts of Al, Si, P and S were on average 6 to 7% larger than all-electron PySCF's, by up to 0.6 eV, and some metals' were off by as large a share or more. A small shift whose initial- and final-state parts nearly cancel can be off by a larger one. A member with unlike atoms of an element gives the sort that its note names. Unless the quantity names an element, that atom can be of another element from one member to the next, as the one that binds comes first. Outside metals each face has its own zero, its vacuum level, so a change of binding energy between faces includes that of their potentials, and spectra wouldn't show it as it stands. Members can differ in their site and coverage, and their own records have the known errors."], "members": [{"member": "amorphous Al₂O₃ with 7.2 OH per nm²", "note": "1s of C in AlHMe2, bonded to 3 H and Al; counted from free AlHMe2's C bonded to 3 H and Al; its sort is unchecked against measurements", "r²SCAN": -1.44, "HSE06": -1.43, "PBEsol": -1.48}, {"member": "amorphous SiO₂ with 4.1 OH per nm²", "note": "1s of C in AlHMe2, bonded to 3 H and Al; counted from free AlHMe2's C bonded to 3 H and Al; its sort is unchecked against measurements", "r²SCAN": -1.31, "HSE06": -1.3, "PBEsol": -1.31}, {"member": "amorphous HfO₂ with 6.7 OH per nm²", "note": "1s of C in AlHMe2, bonded to 3 H and Al; counted from free AlHMe2's C bonded to 3 H and Al; its sort is unchecked against measurements", "r²SCAN": -1.95, "HSE06": -1.93, "PBEsol": -1.96}], "agreement": {"margin": 0.1, "all methods": {"on_each_member's_sign": {"agree": 3, "disagree": 0}, "on_each_pair's_order": {"agree": 3, "disagree": 0}}, "HSE06 against r²SCAN": {"on_each_member's_sign": {"agree": 3, "disagree": 0}, "on_each_pair's_order": {"agree": 3, "disagree": 0}, "mean_difference": 0.0133, "mean_absolute_difference_as_percent_of_the_mean_size": 0.9, "mean_absolute_difference_in_changes_between_members_as_percent_of_their_mean_size": 1.6}, "PBEsol against r²SCAN": {"on_each_member's_sign": {"agree": 3, "disagree": 0}, "on_each_pair's_order": {"agree": 3, "disagree": 0}, "mean_difference": -0.0167, "mean_absolute_difference_as_percent_of_the_mean_size": 1.1, "mean_absolute_difference_in_changes_between_members_as_percent_of_their_mean_size": 6.3}}}, {"quantity": "shift from the substrate's own line, of a surface atom that the species has changed, in eV", "methods_and_checks": ["Plane-wave PAW DFT in VASP 6.6.1, as the difference of total energies with and without a core hole, corrected on a surface for the hole's periodic images. Each functional takes the same structure, which r²SCAN+rVV10 in our DFT code relaxed, mostly from a learned potential's proposal. Each element's binding energies are tied to one measured line, so the functionals' agreement on their size shows little, and it's their changes between members that test them. The runs have a frozen core, and on our test molecules r²SCAN's 2p shifts of Al, Si, P and S were on average 6 to 7% larger than all-electron PySCF's, by up to 0.6 eV, and some metals' were off by as large a share or more. A small shift whose initial- and final-state parts nearly cancel can be off by a larger one. A member with unlike atoms of an element gives the sort that its note names. Unless the quantity names an element, that atom can be of another element from one member to the next, as the one that binds comes first. Outside metals each face has its own zero, its vacuum level, so a change of binding energy between faces includes that of their potentials, and spectra wouldn't show it as it stands. Members can differ in their site and coverage, and their own records have the known errors."], "members": [{"member": "amorphous Al₂O₃ with 7.2 OH per nm²", "note": "1s of surface O bonded to H and Al, and to Al of the species; its sort is unchecked against measurements", "r²SCAN": 2.04, "HSE06": 2.02, "PBEsol": 1.94}, {"member": "amorphous SiO₂ with 4.1 OH per nm²", "note": "1s of surface O bonded to H and Si, and to Al of the species; its sort is unchecked against measurements", "r²SCAN": 0.68, "HSE06": 0.71, "PBEsol": 0.66}, {"member": "amorphous HfO₂ with 6.7 OH per nm²", "note": "1s of surface O bonded to 3 Hf, and to Al of the species; its sort is unchecked against measurements", "r²SCAN": 0.76, "HSE06": 0.75, "PBEsol": 0.68}], "agreement": {"margin": 0.1, "all methods": {"on_each_member's_sign": {"agree": 3, "disagree": 0}, "on_each_pair's_order": {"agree": 2, "disagree": 0, "too_close_to_tell": 1}}, "HSE06 against r²SCAN": {"on_each_member's_sign": {"agree": 3, "disagree": 0}, "on_each_pair's_order": {"agree": 2, "disagree": 0, "too_close_to_tell": 1}, "mean_difference": 0.0, "mean_absolute_difference_as_percent_of_the_mean_size": 1.7, "mean_absolute_difference_in_changes_between_members_as_percent_of_their_mean_size": 3.7}, "PBEsol against r²SCAN": {"on_each_member's_sign": {"agree": 3, "disagree": 0}, "on_each_pair's_order": {"agree": 2, "disagree": 0, "too_close_to_tell": 1}, "mean_difference": -0.0667, "mean_absolute_difference_as_percent_of_the_mean_size": 5.7, "mean_absolute_difference_in_changes_between_members_as_percent_of_their_mean_size": 5.9}}}]}